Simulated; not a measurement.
{"formula": "AsP", "space_group": "C2/m", "property": "point defect", "of": {"defect": "S on P's site"}, "method": {"name": "HSE06 supercell at one k-point, with the atoms held where r²SCAN+rVV10 left them after a search in PBEsol, and corrected for its size", "program": "VASP 6.6.1, with our DFT code for the band gap and the permittivities, and pydefect 0.10.1 for the correction", "known_error": "Twenty donors' levels were 0.13 eV from measured ones on average, but the eight deeper than 0.1 eV were 0.3 off and the worst 1.2; those tests had no host whose gap r²SCAN closes."}, "notes": ["Charges from +3 to −1 were calculated, in a supercell of 48 atoms whose images lie 11.0 Å apart. There, at one mean-value k-point, away from Γ, VASP relaxed 16 defect structures with PBEsol, and then, with r²SCAN+rVV10, the best at each charge that the defect held. A relaxation stops, often at its first step in the second functional, once it is predicted to gain under 4 meV more in the first or 8 meV in the second, and that gain is counted. One that runs out of steps may have up to 50 meV left. The size correction (after Kumagai and Oba) uses a static permittivity of 5.8 to 10.9 by axis, from our DFT code's perturbation theory with r²SCAN. That functional gives this crystal next to no gap, so the permittivity is a rough one, from a coarse k-mesh that avoids the points of high symmetry, and with the response to a field in HSE06.", "Only the nearest neighbours are listed, so longer bonds may be left out."], "caution": "Some of these results are doubtful; see the notes after them.", "structure": {"cell": {"a": 10.958, "b": 3.417, "c": 5.94, "beta": 122.3}, "sites": [["As", "4i", 0.1722, 0, 0.338], ["P", "4i", 0.3127, 0, 0.143]], "relaxed_in": "r²SCAN+rVV10", "starting_structure": "a calculated one from the Alexandria database"}, "values": {"host_band_gap_eV": 0.27, "stable_charges": [0, -1], "further_charges_may_be_stable": true, "transition_levels": [{"charges": "0/-1", "above_valence_band_eV": null, "below_conduction_band_eV": null}]}, "ground_state": {"method": "r²SCAN+rVV10", "program": "our DFT code", "energy_above_hull_meV_per_atom": 56, "magnetic_order": "none"}, "notes_on_the_results": {"notes": ["VASP then ran HSE06 on two of the defect's structures and on the perfect cell, with the atoms held. Those are the states that were stable in r²SCAN or might become so, and the hybrid hasn't tested any other charge. The valence-band top is the perfect cell's highest level, moved by r²SCAN's step from its k-point to the true top, and the gap of 0.3 eV is HSE06's by our DFT code.", "A carrier that is widely spread in r²SCAN isn't shown to be localised in the hybrid. In so small a cell its exchange with itself and the size correction then make its level too deep, so that isn't settled. In our tests such acceptors came out 0.15 to 0.35 eV deeper than measured.", "As the Fermi level rises through the gap, the defect's charge goes from 0 to −1. (0/−1) isn't settled, and came out 0.18 eV above the valence-band top and 0.09 eV below the conduction-band bottom. No positive state was found to be stable in the gap.", "Counting from the valence-band top, the study from r²SCAN+rVV10's energies, in the same gap, has (0/−1) shallow, about 0.069 eV from the valence-band top by a hydrogen-like model. Not all of that study's levels are settled.", "At a charge of 0, with one unpaired electron, it has 1 P at 2.13 Å and 1 As at 2.30 Å, where P had 2 P at 2.28 Å and 1 As at 2.37 Å (of which 1 P is now 3.51 Å away), and lies 0.6 Å off the site, and one P atom has moved 0.7 Å away from the defect's site. At a charge of −1, it has 1 P at 2.13 Å and 1 As at 2.30 Å, where P had 2 P at 2.28 Å and 1 As at 2.37 Å (of which 1 P is now 3.54 Å away), and lies 0.6 Å off the site, and one P atom has moved 0.8 Å away from the defect's site.", "The study in r²SCAN has this doubt. By a count of its electrons it could be a donor, but no run at a positive charge gave a state that is counted. r²SCAN's valence band lies above HSE06's, and may cover a donor level. So any level near that band may be wrong, and a positive charge may be stable.", "In r²SCAN+rVV10 the crystal's bands meet or nearly do, so its step to the valence-band top is rough.", "The remaining notes are on the crystal's structure and ground state.", "Another structure of this formula, one from the Materials Project in space group C2/m too but with its atoms arranged differently, lies 31 meV per atom below the crystal.", "The ground state's bands, in r²SCAN+rVV10, touch or overlap only slightly, and that functional can close a real gap."]}, "run_times": {"this_property": ["Our DFT code, r²SCAN single point, 2 runs (4 atoms): 4 s (108 k-points) and 8 s (384 k-points) on 4 vCPUs (AMD EPYC).", "Our DFT code, r²SCAN single point (4 atoms, 2,304 k-points): 10 s on 16 vCPUs (AMD EPYC).", "Our DFT code, r²SCAN single point with band energies, 2 runs (4 atoms, 560 k-points): 8 s (bands at 614 k-points) and 15 s (bands at 2,242 k-points) on 16 vCPUs (AMD EPYC).", "Our DFT code, r²SCAN single point with band energies, 3 runs (4 atoms): from 7 s (225 k-points, bands at 4 k-points) to 11 s (560 k-points, bands at 30 k-points) on 4 vCPUs, summing to 27 s.", "Our DFT code, HSE06 single point with band energies, 4 runs (4 atoms, 189 k-points): from 63 s (bands at 5 k-points) to 99 s (bands at 11 k-points) on 16 vCPUs (Intel Xeon), summing to 5.5 min.", "Our DFT code, r²SCAN DFPT permittivity and Born charges with their ground state (4 atoms, 108 k-points): 3.5 min on 4 vCPUs (Intel Xeon).", "Our DFT code, HSE06 DFPT permittivity and Born charges with their ground state (4 atoms, 108 k-points): 27 min on 16 vCPUs (Intel Xeon).", "Our DFT code, r²SCAN DFPT Γ-point phonons with their ground state (4 atoms, 108 k-points): 15 s on 16 vCPUs (Intel Xeon).", "pydefect, finite-size charge corrections, 15 runs: 2 to 3 s each on 4 vCPUs (AMD EPYC), summing to 36 s.", "Its runs, timed or not, include those on the perfect crystal, and the semilocal search for the defect's structures."]}}